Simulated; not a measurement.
{"formula": "CuAg5Ga4", "space_group": "C2/m", "property": "relaxed structure and formation energy", "method": {"name": "r²SCAN", "program": "dft", "known_error": "On alloys and other crystals with few anions or none in our tests, it missed measured formation enthalpies by 0.05 eV per atom and volumes by 1.5% on average. Its competing phases and elements may have used any of our builds. Put on one zero, their energies agreed within 0.13 meV per atom in nine of ten, but about one magnetic run in fifty ended in another state."}, "notes": ["A learned potential took the relaxation's first steps, and DFT finished it. No distortion of lower symmetry was looked for, except any that an order of spins or orbitals brings, so the crystal may be unstable against one.", "The hull is built from a list of measured and predicted phases of these elements, in the same method. Most of those were relaxed by a learned potential and then loosely by DFT, which in a few left the potential's cell as it was.", "In our tests the cohesive energies of 22 transition metals missed by 0.4 eV per atom on average, and a compound carries its elements' errors in proportion.", "The states at the Fermi level are averaged over about 0.1 eV.", "A label such as Ag1 counts that element's sites, in the structure's order.", "The formation energy is relative to fcc Cu, fcc Ag and α-Ga.", "Our list of phases has no other structure of this formula, so none was compared."], "values": {"formation_energy_eV_per_atom": 0.076, "energy_above_hull_meV_per_atom": 115, "cohesive_energy_eV_per_atom": 2.88, "band_gap_eV": 0.0, "states_at_fermi_level_per_eV_per_atom": 0.27, "unenhanced_sommerfeld_coefficient_mJ_per_K2_per_mol_of_atoms": 0.64, "density_g_per_cm3": 8.68, "volume_Å3_per_atom": 16.86, "magnetic_order": "none", "dimensions_of_bonding": 3, "is_polar": false, "nearest_neighbours_Å": {"Cu–Ga": 2.48, "Ag–Ga": 2.63, "Ga–Ga": 2.65}, "neighbours": {"Cu": "6 Ga (4 at 2.48 and 2 at 2.81 Å), 2 Cu at 2.94 Å and 4 Ag at 3.02 Å [cuboctahedron]", "Ag1": "4 Ga at 2.68 Å and 6 Ag (2 at 2.94 and 4 at 3.06 Å)", "Ag2": "3 Ga (1 at 2.71 and 2 at 2.97 Å) and 9 Ag at 2.86 to 3.06 Å [anticuboctahedron]", "Ag3": "4 Ga (1 at 2.63, 1 at 2.77 and 2 at 3.14 Å), 5 Ag (2 at 2.94, 1 at 2.95 and 2 at 2.96 Å) and 2 Cu at 3.02 Å", "Ga1": "6 Ga (2 at 2.65, 2 at 2.66 and 2 at 2.94 Å), 5 Ag (1 at 2.77, 2 at 2.97 and 2 at 3.14 Å) and 1 Cu at 2.81 Å [cuboctahedron]", "Ga2": "2 Cu at 2.48 Å, 4 Ag (1 at 2.63, 2 at 2.68 and 1 at 2.71 Å) and 4 Ga (2 at 2.65 and 2 at 2.94 Å)"}, "lowest_mixture_of_other_formulas": [{"formula": "Ag3Ga", "space_group": "R3", "share_of_atoms": 0.667, "formation_energy_eV_per_atom": -0.014, "structure_is_by_analogy": true}, {"formula": "CuGa2", "space_group": "Fm-3m", "share_of_atoms": 0.3, "formation_energy_eV_per_atom": -0.099, "structure_is_by_analogy": true}, {"formula": "Ga", "share_of_atoms": 0.033}], "energy_above_that_mixture_meV_per_atom": 115}, "structure": {"cell": {"a": 14.123, "b": 2.937, "c": 8.188, "beta": 96.93}, "sites": [["Cu", "2a", 0, 0, 0], ["Ag", "2c", 0, 0, 0.5], ["Ag", "4i", 0.3111, 0, 0.4058], ["Ag", "4i", 0.3535, 0, 0.7675], ["Ga", "4i", 0.1852, 0, 0.9087], ["Ga", "4i", 0.4601, 0, 0.2262]], "relaxed_in": "r²SCAN", "before_relaxation": {"source": "a calculated one from the Alexandria database", "space_group": "C2/m", "cell": {"a": 14.139, "b": 2.962, "c": 8.467, "beta": 94.99}, "sites": [["Cu", "2a", 0, 0, 0], ["Ag", "2c", 0, 0, 0.5], ["Ag", "4i", 0.3143, 0, 0.4084], ["Ag", "4i", 0.3473, 0, 0.7637], ["Ga", "4i", 0.18, 0, 0.9195], ["Ga", "4i", 0.4638, 0, 0.2303]]}}, "notes_on_the_results": {"notes": ["The CuGa₂ in the mixture lies 21 meV per atom below a measured form, which is in space group P4/mmm (COD 1524302).", "No lower state came from starting with parallel spins.", "Its electrons could fill whole bands, but these overlap the next by at least 1.58 eV."]}, "run_times": {"relaxation_and_ground_state": ["The learned potential PET-MAD, first guess at the structure, which DFT may not use (10 atoms): 13 s on 4 vCPUs (AMD EPYC).", "r²SCAN single point, 2 runs (10 atoms): 9 s (60 k-points, spin-polarised) and 16 s (192 k-points, light settings) on 4 vCPUs.", "r²SCAN single point, 3 runs (10 atoms): from 11 s (192 k-points, spin-polarised, light settings) to 17 s (540 k-points) on 16 vCPUs (Intel Xeon), summing to 40 s.", "r²SCAN relaxation, 2 runs (10 atoms): 22 s (270 k-points, 6 steps) and 41 s (540 k-points, 7 steps) on 16 vCPUs (Intel Xeon).", "r²SCAN single point with band energies (10 atoms, 320 k-points, bands at 377 k-points): 19 s on 16 vCPUs (Intel Xeon).", "Together these used 35 vCPU-minutes."]}}